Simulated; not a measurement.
{"material": "amorphous SiO₂/largely crystalline HfO₂ with an oxide layer of 50% P and 50% W", "family": "dipole layers between amorphous silica and largely crystalline hafnia", "design": {"dopant": "W", "codopant": "P", "share": 50}, "added_cations_1e14_per_cm2": {"P": 3.63, "W": 3.63}, "method": "Learned potentials made this structure. NEP89 quenched the two films, and PET-MAD relaxed them, and then, with every mass set to 25 u, melted the middle of the stack at 5000 K, held it at 3200 K for 4.5 ps, cooled it to 1400 K in 9 ps and then to 100 K, and relaxed it. r²SCAN at 500 eV (PAW, Γ point, dipole correction) then relaxed it for up to 12 steps, towards 0.12 eV/Å. Atoms tagged 0 stayed where the potentials put them, and those tagged 2 moved as one body. The undoped stacks' and crystalline oxides' values were calculated beforehand in the DFT code, with the same PAW files. A threshold shift is the vacuum step of a blank, which is the same stack with a layer of HfO₂, less this stack's. In trials with P alone, no chain of bonds joined the silica to the hafnia in 3 of 16 cells. The shift of such a cell is that of two separate faces with the oxide between them, and not of a bonded gate stack.", "check_against_measurements": "This method missed its check: for six elements, differences between mean shifts were 0.32 V off, where 0.25 was allowed and predicting no change gives 0.44. That supports a large change's direction, and not its size. The other quantities are unchecked. No measured shift was compared for P. No measured shift was compared for W.", "limits": "There is no silicon channel, gate metal or fixed charge, and the layer was put at the interface by hand. The potentials have no explicit long-range electrostatics. PET-MAD's energies favour large dipoles more than r²SCAN's do, so it probably exaggerates differences between layers. The slab's free faces can set its gap. The melt's height is fixed by an assumed volume for each oxide, which the added thickness mostly repeats.", "note": "This is one small glass. Its step scatters from glass to glass by 0.6 to 1.2 V, depending on the layer, so only the mean of many is a prediction. A state's shares are as the DFT code divides it among the atoms, and another division would give other shares.", "zero_of_the_shifts": "The blank only adds HfO₂ to HfO₂, which should shift nothing, yet its vacuum step lies 0.26 ± 0.05 V from that of the stack with no layer, for an unknown cause. So the zero of these shifts is unsure by about that much, and those from the blank were mostly more negative than the measured ones.", "threshold_shift_of_all_cells_V": {"mean": -0.335, "standard_error": 0.097, "cells": 124, "mean_from_the_stack_with_no_layer": -0.058}, "r2SCAN": {"vacuum_step_hafnia_less_silica_eV": -2.223, "slab_gap_eV": 2.239, "highest_filled_state_shares": {"O": 0.96, "Si": 0.02, "Hf": 0.01, "W": 0.0, "P": 0.01}, "lowest_empty_state_shares": {"O": 0.36, "Si": 0.01, "Hf": 0.03, "W": 0.6, "P": 0.0}, "threshold_shift_V": 1.307, "largest_force_left_eV_per_angstrom": 0.108, "dopants": {"P": {"effective_coordination_number": 3.9, "oxygen_bond_angstrom": 1.535, "share_of_its_oxygens_on_Si": 0.5, "share_of_its_oxygens_on_Hf": 0.38}, "W": {"effective_coordination_number": 4.45, "oxygen_bond_angstrom": 1.842, "share_of_its_oxygens_on_Si": 0.11, "share_of_its_oxygens_on_Hf": 0.58}}, "Si_O_Si_bridges": 42, "oxygens_on_one_Si": 13, "O_O_bonds": 0}, "structure_from_the_learned_potentials": {"cell_angstrom": [10.5, 10.5, 31.0], "elements": "O O O O O O O O O O Si O O Si O Si O Si Si Si O O Si O Si Si O O O O O O O O O Si Si Si Si O O O O Si Si Si Si O O O O O O Si O Si Si Si O Si Si O O O Si O O O O O O O O O Hf O O Hf O O O O Hf Hf O Hf Hf O O O O O O O Hf Hf Hf O O O Hf O O O O Hf O O O O O Hf Hf O O O O Hf O O O Hf Hf O O Hf Hf O O O Hf O Hf O O Hf Hf O Hf O Hf O O O O O O W O P O W W O O O O O W O O O P O O O O O O O O P P O", "tags": "111111010110011001101100110001111110100000001100101011010100010101000000212212122222111121121111122112211112221212222211212122112222211111212211111111111111111111111111111111", "positions_angstrom": [[8.988, 5.723, 13.819], [8.097, 7.735, 20.091], [8.773, 9.682, 10.635], [0.497, 0.671, 10.61], [9.064, 3.313, 14.93], [9.956, 5.713, 11.342], [4.453, 9.65, 6.963], [8.026, 0.894, 14.414], [8.537, 1.467, 6.515], [8.328, 7.506, 12.079], [9.556, 6.648, 12.6], [7.376, 3.233, 5.202], [0.946, 4.693, 7.204], [1.317, 1.11, 12.993], [5.558, 0.437, 10.866], [6.876, 3.673, 9.125], [5.668, 2.308, 6.727], [2.848, 1.156, 15.771], [0.776, 2.321, 10.452], [7.638, 4.477, 6.243], [7.7, 4.581, 10.198], [7.004, 2.098, 9.546], [7.037, 1.801, 5.987], [3.736, 7.984, 9.022], [9.354, 1.77, 14.599], [10.017, 10.177, 9.75], [4.227, 7.091, 6.616], [0.634, 2.072, 6.795], [2.06, 8.692, 7.097], [6.683, 8.13, 10.106], [4.678, 7.23, 13.395], [2.535, 7.561, 12.086], [4.276, 9.866, 13.283], [9.991, 3.354, 10.428], [7.733, 5.209, 16.179], [10.15, 5.696, 7.227], [7.635, 8.698, 11.276], [1.544, 3.213, 7.533], [5.978, 0.838, 9.374], [6.539, 0.26, 5.61], [0.088, 8.867, 8.929], [5.784, 6.479, 8.592], [7.687, 3.846, 7.741], [4.573, 2.698, 7.853], [1.652, 8.402, 13.237], [5.163, 7.46, 9.799], [0.469, 8.68, 7.347], [9.09, 5.178, 6.102], [0.234, 7.605, 13.156], [5.279, 3.87, 8.767], [1.414, 9.979, 12.831], [10.352, 9.984, 6.571], [1.698, 2.251, 11.843], [5.512, 10.356, 12.361], [9.738, 0.863, 8.702], [9.076, 4.918, 15.184], [5.798, 6.813, 6.985], [9.322, 4.842, 10.128], [4.536, 1.378, 8.808], [9.944, 0.983, 7.101], [3.575, 8.362, 7.433], [4.552, 6.344, 10.977], [6.461, 5.6, 6.156], [10.264, 1.516, 13.329], [6.073, 9.755, 6.826], [2.146, 1.474, 14.356], [9.519, 5.755, 8.72], [6.605, 8.215, 6.674], [3.15, 3.108, 7.192], [6.627, 10.364, 8.242], [1.504, 2.949, 9.12], [10.481, 7.232, 6.83], [4.661, 1.424, 23.981], [4.66, 0.238, 20.274], [1.158, 8.145, 25.371], [1.156, 9.399, 23.787], [5.448, 8.285, 19.131], [6.407, 5.56, 24.27], [5.037, 5.749, 20.226], [1.161, 6.673, 23.983], [6.407, 4.186, 25.741], [8.155, 9.401, 23.788], [9.908, 5.562, 24.27], [4.66, 2.893, 25.372], [4.624, 8.628, 11.219], [9.889, 1.367, 20.426], [9.786, 6.498, 20.487], [6.047, 1.041, 18.137], [8.158, 6.676, 23.98], [8.18, 0.025, 20.17], [9.469, 6.083, 18.447], [1.161, 4.148, 23.791], [6.445, 5.167, 22.281], [8.249, 2.618, 19.892], [1.192, 3.976, 21.572], [4.412, 8.741, 14.902], [2.867, 1.306, 20.283], [2.91, 1.746, 25.798], [2.908, 4.187, 25.749], [1.321, 10.266, 19.919], [7.975, 3.804, 21.745], [9.903, 1.747, 25.798], [2.91, 6.997, 25.798], [6.154, 2.798, 21.378], [9.988, 1.074, 18.338], [8.185, 4.412, 18.49], [3.128, 8.904, 18.389], [6.408, 9.437, 25.746], [8.158, 1.429, 23.972], [4.658, 6.676, 23.979], [2.808, 0.17, 22.102], [9.906, 0.311, 24.271], [4.622, 4.349, 21.708], [6.407, 6.995, 25.797], [9.908, 6.997, 25.796], [4.664, 9.4, 23.786], [4.655, 4.148, 23.789], [2.908, 0.311, 24.27], [2.833, 5.244, 22.153], [2.136, 4.306, 17.604], [1.157, 1.424, 23.987], [1.229, 9.108, 21.677], [4.66, 8.145, 25.37], [6.486, 0.041, 22.089], [2.908, 9.438, 25.739], [8.158, 2.895, 25.367], [4.561, 9.289, 21.708], [10.034, 0.982, 15.863], [8.158, 4.153, 23.785], [6.413, 1.744, 25.795], [8.157, 8.146, 25.372], [9.906, 4.189, 25.742], [6.41, 0.308, 24.27], [9.948, 0.065, 22.049], [9.896, 8.045, 21.889], [6.513, 1.171, 20.211], [8.166, 9.167, 21.671], [2.985, 8.163, 21.608], [1.158, 2.897, 25.375], [3.206, 2.875, 21.451], [2.909, 5.559, 24.275], [9.903, 9.438, 25.743], [9.992, 5.314, 22.117], [8.029, 5.214, 20.31], [10.435, 5.32, 15.972], [6.358, 3.559, 18.402], [6.707, 6.106, 18.098], [5.221, 2.491, 17.462], [3.953, 2.348, 18.758], [6.217, 5.828, 16.588], [6.334, 2.036, 15.775], [6.285, 7.035, 19.904], [1.482, 8.537, 18.392], [9.834, 2.825, 21.869], [5.793, 7.109, 15.935], [0.782, 5.071, 19.846], [2.447, 8.238, 14.615], [6.866, 9.475, 12.471], [0.61, 5.048, 17.757], [1.68, 1.304, 17.018], [3.847, 2.356, 16.153], [0.88, 7.796, 19.966], [4.089, 7.425, 12.016], [5.866, 1.218, 13.374], [3.513, 10.235, 15.955], [9.912, 3.63, 17.826], [1.133, 2.382, 20.19], [5.272, 4.663, 16.482], [6.118, 10.031, 15.258], [0.484, 9.626, 17.185], [1.382, 6.953, 17.575], [6.507, 0.903, 14.755], [0.279, 0.684, 17.153], [6.192, 7.966, 21.615]]}, "structure_after_r2SCAN": {"cell_angstrom": [10.5, 10.5, 31.0], "elements": "O O O O O O O O O O Si O O Si O Si O Si Si Si O O Si O Si Si O O O O O O O O O Si Si Si Si O O O O Si Si Si Si O O O O O O Si O Si Si Si O Si Si O O O Si O O O O O O O O O Hf O O Hf O O O O Hf Hf O Hf Hf O O O O O O O Hf Hf Hf O O O Hf O O O O Hf O O O O O Hf Hf O O O O Hf O O O Hf Hf O O Hf Hf O O O Hf O Hf O O Hf Hf O Hf O Hf O O O O O O W O P O W W O O O O O W O O O P O O O O O O O O P P O", "tags": "111111010110011001101100110001111110100000001100101011010100010101000000212212122222111121121111122112211112221212222211212122112222211111212211111111111111111111111111111111", "positions_angstrom": [[8.856, 5.78, 13.742], [7.924, 7.927, 19.95], [8.703, 9.712, 10.604], [0.47, 0.664, 10.613], [8.956, 3.361, 14.832], [9.956, 5.687, 11.335], [4.453, 9.65, 6.963], [7.896, 0.933, 14.387], [8.537, 1.467, 6.515], [8.277, 7.487, 11.924], [9.489, 6.665, 12.529], [7.376, 3.233, 5.202], [0.946, 4.693, 7.204], [1.194, 1.128, 12.954], [5.595, 0.447, 10.861], [6.876, 3.673, 9.125], [5.668, 2.308, 6.727], [2.679, 1.239, 15.758], [0.742, 2.321, 10.43], [7.638, 4.477, 6.243], [7.682, 4.597, 10.196], [7.007, 2.102, 9.53], [7.037, 1.801, 5.987], [3.736, 7.984, 9.022], [9.223, 1.812, 14.508], [9.988, 10.173, 9.748], [4.227, 7.091, 6.616], [0.634, 2.072, 6.795], [2.06, 8.692, 7.097], [6.542, 8.232, 10.107], [4.592, 7.338, 13.424], [2.46, 7.629, 12.087], [4.142, 9.957, 13.384], [9.95, 3.34, 10.382], [7.624, 5.243, 16.081], [10.15, 5.696, 7.227], [7.56, 8.743, 11.261], [1.544, 3.213, 7.533], [5.978, 0.838, 9.374], [6.539, 0.26, 5.61], [0.088, 8.867, 8.929], [5.784, 6.479, 8.592], [7.687, 3.846, 7.741], [4.573, 2.698, 7.853], [1.543, 8.438, 13.243], [5.144, 7.445, 9.743], [0.469, 8.68, 7.347], [9.09, 5.178, 6.102], [0.138, 7.63, 13.118], [5.279, 3.87, 8.767], [1.304, 10.0, 12.817], [10.352, 9.984, 6.571], [1.627, 2.279, 11.837], [5.348, 10.235, 12.289], [9.738, 0.863, 8.702], [8.973, 4.96, 15.087], [5.798, 6.813, 6.985], [9.308, 4.837, 10.112], [4.536, 1.378, 8.808], [9.944, 0.983, 7.101], [3.575, 8.362, 7.433], [4.525, 6.53, 11.017], [6.461, 5.6, 6.156], [10.125, 1.526, 13.24], [6.073, 9.755, 6.826], [1.962, 1.496, 14.348], [9.519, 5.755, 8.72], [6.605, 8.215, 6.674], [3.15, 3.108, 7.192], [6.627, 10.364, 8.242], [1.504, 2.949, 9.12], [10.481, 7.232, 6.83], [4.452, 1.657, 23.855], [4.469, 0.416, 20.134], [0.95, 8.378, 25.245], [0.948, 9.632, 23.662], [5.428, 8.369, 18.679], [6.199, 5.794, 24.145], [4.82, 6.0, 20.053], [0.952, 6.907, 23.857], [6.198, 4.419, 25.615], [7.946, 9.634, 23.662], [9.7, 5.796, 24.145], [4.452, 3.127, 25.247], [4.494, 8.867, 11.354], [9.686, 1.581, 20.325], [9.596, 6.697, 20.362], [5.879, 1.139, 17.998], [7.949, 6.91, 23.855], [7.948, 0.245, 20.065], [9.316, 6.213, 18.329], [0.953, 4.381, 23.665], [6.244, 5.424, 22.144], [8.085, 2.818, 19.81], [1.015, 4.168, 21.457], [4.264, 8.842, 14.956], [2.692, 1.524, 20.107], [2.702, 1.979, 25.672], [2.699, 4.42, 25.623], [1.194, 10.425, 19.783], [7.776, 4.03, 21.628], [9.695, 1.98, 25.672], [2.702, 7.231, 25.673], [5.954, 3.042, 21.243], [9.794, 1.181, 18.258], [8.045, 4.519, 18.39], [3.036, 8.961, 18.423], [6.199, 9.671, 25.62], [7.95, 1.662, 23.846], [4.45, 6.909, 23.853], [2.61, 0.418, 21.976], [9.697, 0.544, 24.146], [4.424, 4.598, 21.558], [6.198, 7.228, 25.672], [9.7, 7.23, 25.671], [4.456, 9.633, 23.66], [4.447, 4.382, 23.664], [2.699, 0.545, 24.145], [2.638, 5.462, 22.037], [2.023, 4.478, 17.544], [0.949, 1.657, 23.862], [1.019, 9.328, 21.557], [4.451, 8.378, 25.245], [6.266, 0.275, 21.98], [2.7, 9.671, 25.614], [7.95, 3.128, 25.241], [4.331, 9.538, 21.61], [9.924, 1.083, 15.79], [7.95, 4.386, 23.659], [6.204, 1.977, 25.67], [7.949, 8.379, 25.246], [9.698, 4.422, 25.616], [6.202, 0.542, 24.144], [9.75, 0.282, 21.93], [9.676, 8.272, 21.753], [6.29, 1.406, 20.054], [7.935, 9.381, 21.522], [2.769, 8.388, 21.559], [0.95, 3.13, 25.249], [3.029, 3.116, 21.267], [2.701, 5.792, 24.15], [9.695, 9.672, 25.617], [9.776, 5.539, 22.001], [7.833, 5.41, 20.176], [10.32, 5.379, 15.885], [6.23, 3.62, 18.335], [6.59, 6.142, 17.975], [5.093, 2.608, 17.303], [3.821, 2.506, 18.63], [6.117, 5.862, 16.469], [6.163, 2.125, 15.644], [6.132, 7.211, 19.677], [1.378, 8.663, 18.32], [9.642, 3.045, 21.771], [5.682, 7.144, 15.851], [0.622, 5.258, 19.756], [2.309, 8.28, 14.636], [6.762, 9.422, 12.492], [0.476, 5.18, 17.679], [1.522, 1.454, 17.017], [3.676, 2.465, 16.052], [0.714, 7.961, 19.88], [4.013, 7.583, 12.059], [5.755, 1.185, 13.289], [3.323, 10.316, 16.024], [9.81, 3.747, 17.8], [0.936, 2.557, 20.106], [5.178, 4.689, 16.365], [5.985, 10.106, 15.281], [0.368, 9.752, 17.122], [1.249, 7.089, 17.493], [6.364, 0.939, 14.672], [0.129, 0.799, 17.097], [5.94, 8.252, 21.324]]}, "run_times": ["melt and quench of 2 cells with the learned potential PET-MAD, 64 runs (174 atoms): 2,220 to 6,675 s each on 4 vCPUs (AMD EPYC, Intel Xeon).", "r²SCAN relaxation, 128 runs (174 atoms): 137 to 687 s each on 16 vCPUs (AMD EPYC, Intel Xeon).", "HSE06 single point, 4 runs (174 atoms): 412 to 804 s each on 16 vCPUs (AMD EPYC, Intel Xeon)."]}